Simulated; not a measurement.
{"formula": "Sc2In4O9", "space_group": "P-3c1", "property": "point defect", "of": {"defect": "Mg on Sc's site"}, "method": {"name": "HSE06 supercell at one k-point, with the atoms held where r²SCAN left them after a search in PBEsol, and corrected for its size", "program": "VASP 6.6.1, with our DFT code for the band gap and the permittivities, and pydefect 0.10.1 for the correction", "known_error": "Only two deep acceptors' levels were checked, which were 0.06 and 0.13 eV deeper than measured; it binds localised holes less deeply than our study in r²SCAN, by up to 2 eV in the widest gaps."}, "notes": ["Charges from +1 to −1 were calculated, in a supercell of 120 atoms whose images lie 10.9 Å apart. There, at one mean-value k-point, away from Γ, VASP relaxed twelve defect structures with PBEsol, and then, with r²SCAN, the best at each charge that the defect held. A relaxation stops, often at its first step in the second functional, once it is predicted to gain under 4 meV more in the first or 8 meV in the second, and that gain is counted. One that runs out of steps may have up to 50 meV left. The size correction (after Kumagai and Oba) uses a static permittivity of 13.3 to 15.8 by axis.", "Only the nearest neighbours are listed, so longer bonds may be left out.", "The remaining notes are on the crystal's structure and ground state.", "The gap in r²SCAN is typically 20 to 30% too narrow, by our tests."], "caution": "Some of these results are doubtful; see the notes after them.", "values": {"host_band_gap_eV": 4.01, "stable_charges": [0, -1], "further_charges_may_be_stable": true, "transition_levels": [{"charges": "0/-1", "above_valence_band_eV": 0.63, "below_conduction_band_eV": 3.38}]}, "structure": {"cell": {"a": 5.441, "c": 14.524}, "sites": [["Sc", "4c", 0, 0, 0.1448], ["In", "4d", "1/3", "2/3", 0.0233], ["In", "4d", "1/3", "2/3", 0.3096], ["O", "6f", 0.2903, 0, 0.25], ["O", "12g", 0.0359, 0.3604, 0.9161]], "relaxed_in": "r²SCAN", "starting_structure": "a calculated one from the Alexandria database"}, "ground_state": {"method": "r²SCAN", "program": "our DFT code", "energy_above_hull_meV_per_atom": 41, "magnetic_order": "none"}, "notes_on_the_results": {"notes": ["VASP then ran HSE06 on two of the defect's structures and on the perfect cell, with the atoms held. Those are the states that were stable in r²SCAN or might become so, and the hybrid hasn't tested any other charge. The valence-band top is the perfect cell's highest level, moved by r²SCAN's step from its k-point to the true top, and the gap of 4.0 eV is HSE06's by our DFT code.", "As the Fermi level rises through the gap, the defect's charge goes from 0 to −1. (0/−1) lies 0.63 eV above the valence-band top and 3.38 eV below the conduction-band bottom. No positive state was found to be stable in the gap (but no starting structure put a second hole into the first one's distortion).", "Counting from the valence-band top, the study from r²SCAN's energies, in the same gap, has (0/−1) at 0.89 eV. That study's energy at a charge of 0 isn't plain r²SCAN's, whose self-interaction tends to spread a carrier. The trapped hole's energy is taken from its orbital, as calculated in the same structure without that carrier.", "At a charge of −1, it has 6 O at 2.07 to 2.21 Å, where Sc had 6 O at 2.07 to 2.20 Å. At a charge of 0, with one unpaired electron and 77% of the atoms' spin on one O, it has 6 O at 2.05 to 2.20 Å, where Sc had 6 O at 2.07 to 2.20 Å.", "With self-interaction taken out, the study in r²SCAN traps a hole 0.89 eV from the valence-band top, at a charge of 0. Methods can differ by half an eV or more on such a carrier, even on one structure.", "HSE06 often makes so wide a gap too narrow, by a few tenths of an eV or, in the widest, by over 2 eV, so levels may lie further from one edge or both than is given, and one just inside the true gap may be missed."]}, "run_times": {"this_property": ["Our DFT code, r²SCAN single point (30 atoms, 36 k-points): 14 s on 4 vCPUs (Intel Xeon).", "Our DFT code, HSE06 single point with band energies (30 atoms, 36 k-points, bands at 2 k-points): 3.5 min on 16 vCPUs (Intel Xeon).", "Our DFT code, r²SCAN single point with band energies (30 atoms, 54 k-points, bands at 4 k-points): 11 s on 4 vCPUs (Intel Xeon 6975P-C).", "Our DFT code, r²SCAN DFPT Γ-point phonons, permittivity and Born charges with their ground state (30 atoms, 36 k-points, further k-points of its own for the field's response): 2.0 min on 16 vCPUs (Intel Xeon).", "pydefect, finite-size charge corrections, 21 runs: 2 to 7 s each on 4 vCPUs, summing to 63 s.", "Its runs, timed or not, include those on the perfect crystal, and the semilocal search for the defect's structures."]}}